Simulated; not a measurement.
{"formula": "Ba3ZnON2", "space_group": "P4/mmm", "property": "point defect", "of": {"defect": "N vacancy"}, "method": {"name": "DD-RSH-CAM supercell at one k-point, with the atoms held where r²SCAN left them after a search in PBEsol, and corrected for its size", "program": "VASP 6.6.1, with our DFT code for the band gap and the permittivities, and pydefect 0.10.1 for the correction", "known_error": "Seven anion vacancies' levels were 0.2 eV from measured ones on average."}, "notes": ["Charges from +3 to +1 were calculated, in a supercell of 56 atoms whose images lie 11.6 Å apart. There, at one mean-value k-point, away from Γ, VASP relaxed four defect structures with PBEsol, and then, with r²SCAN, the best at each charge that the defect held. A relaxation stops, often at its first step in the second functional, once it is predicted to gain under 4 meV more in the first or 8 meV in the second, and that gain is counted. One that runs out of steps may have up to 50 meV left. The size correction (after Kumagai and Oba) uses a static permittivity of 53 to 56 by axis."], "caution": "Some of these results are doubtful; see the notes after them.", "values": {"host_band_gap_eV": 1.77, "stable_charges": [2, 1, 0], "further_charges_may_be_stable": true, "transition_levels": [{"charges": "+2/+1", "above_valence_band_eV": 0.21, "below_conduction_band_eV": 1.56}, {"charges": "+1/0", "above_valence_band_eV": 1.77, "below_conduction_band_eV": 0.0, "kind": "shallow donor"}]}, "structure": {"cell": {"a": 4.107, "c": 9.167}, "sites": [["Ba", "1a", 0, 0, 0], ["Ba", "2h", 0.5, 0.5, 0.2818], ["Zn", "1b", 0, 0, 0.5], ["O", "1c", 0.5, 0.5, 0], ["N", "2g", 0, 0, 0.3011]], "relaxed_in": "r²SCAN", "starting_structure": "a calculated one from the Materials Project"}, "ground_state": {"method": "r²SCAN", "program": "our DFT code", "energy_above_hull_meV_per_atom": 9, "magnetic_order": "none"}, "notes_on_the_results": {"notes": ["VASP then ran DD-RSH-CAM on two of the defect's structures and on the perfect cell, with the atoms held. Those are the states that were stable in r²SCAN or might become so, and the hybrid hasn't tested any other charge. The valence-band top is the perfect cell's highest level, moved by r²SCAN's step from its k-point to the true top, and the gap of 1.8 eV is DD-RSH-CAM's by our DFT code. DD-RSH-CAM's share of exact exchange falls from 100% at short range to 17% at long range, which is the inverse of the crystal's electronic permittivity, and is half way between at 0.4 Å.", "As the Fermi level rises through the gap, the defect's charge goes from +2 to +1, then 0. (+2/+1) lies 0.21 eV above the valence-band top and 1.56 eV below the conduction-band bottom. (+1/0) is shallow: no supercell had that charge, and a hydrogen-like model with a calculated band mass of 0.57 free-electron masses binds it by under 0.01 eV. No negative state was found to be stable in the gap.", "Counting from the valence-band top, the study from r²SCAN's energies, in HSE06's gap of 1.3 eV, has (+1/0) shallow, under 0.01 eV from the conduction-band bottom by a hydrogen-like model.", "At a charge of +2, with one unpaired electron and 56% of the atoms' spin on one N, its nearest Zn (at first 1.82 Å away) moves about 0.05 Å inwards. At a charge of +1, its nearest Zn (at first 1.82 Å away) moves about 0.05 Å inwards.", "No run was made at a charge of 0, so a deeper state there isn't ruled out. No run was made at a negative charge, since the search stops where PBEsol shows no level of the defect's own for more electrons, so such a state isn't ruled out. That near the valence-band top, and at so high a charge, (+2/+1) may not lie in the gap at all, given the error of the correction for the cell's size.", "A shallow level's depth isn't the hybrid's own, since the model takes its mass and permittivity from the study in r²SCAN. In our tests on nine oxides of Zn, Cd or main-group metals, DD-RSH-CAM's gap was always wider than the measured one, by 0.7 eV on average. So this gap may be too wide, and levels may lie nearer one edge or both than is given.", "The remaining notes are on the crystal's structure and ground state.", "At its size, the gap in r²SCAN is typically 20 to 40% too narrow, by our tests, and can be under half the real one."]}, "run_times": {"this_property": ["Our DFT code, r²SCAN DFPT permittivity and Born charges with their ground state (7 atoms, 256 k-points, further k-points of its own for the field's response): 26 s on 16 vCPUs (AMD EPYC).", "Our DFT code, RPA@r²SCAN dielectric matrix at one q-point with its ground state (7 atoms, 4 k-points, 645 empty bands, 150 eV screening cutoff): 11 s on 16 vCPUs (Intel Xeon).", "Our DFT code, DD-RSH-CAM single point (7 atoms, 147 k-points): 44 s on 16 vCPUs (Intel Xeon).", "Our DFT code, DD-RSH-CAM's screened stand-in single point with band energies (7 atoms, 147 k-points, bands at 2 k-points): 76 s on 16 vCPUs (Intel Xeon).", "Our DFT code, r²SCAN single point (7 atoms, 64 k-points): 7 s on 4 vCPUs (Intel Xeon).", "Our DFT code, HSE06 single point with band energies (7 atoms, 147 k-points, bands at 2 k-points): 57 s on 16 vCPUs (Intel Xeon).", "Our DFT code, r²SCAN single point with band energies (7 atoms, 128 k-points, bands at 4 k-points): 9 s on 4 vCPUs (Intel Xeon).", "Our DFT code, r²SCAN DFPT Γ-point phonons, permittivity and Born charges with their ground state (7 atoms, 256 k-points, further k-points of its own for the field's response): 50 s on 16 vCPUs (AMD EPYC).", "Our DFT code, r²SCAN DFPT Γ-point phonons with their ground state (7 atoms, 968 k-points): 51 s on 16 vCPUs (AMD EPYC).", "pydefect, finite-size charge corrections, 8 runs: 2 to 3 s each on 4 vCPUs (AMD EPYC), summing to 19 s.", "Its runs, timed or not, include those on the perfect crystal, and the semilocal search for the defect's structures."]}}